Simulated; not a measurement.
{"formula": "Y6Ru5Cu", "space_group": "Immm", "property": "electric field gradients and quadrupole couplings", "method": {"name": "r²SCAN", "program": "dft", "known_error": "In our tests on 74 crystals, 83 quadrupole couplings of various elements lay typically 10% from the measured ones, and within 25% four times in five, though small ones can be far off."}, "notes": ["The gradients are for atoms at rest. Vzz is the tensor's principal value of largest size. A coupling is the size of eQVzz/h, for the isotope's tabulated quadrupole moment Q (Stone, IAEA, INDC(NDS)-0833, 2021). A site's number counts its element's sites in the structure's order."], "values": {"sites": {"Y1": {"Vzz_1e21_V_per_m2": 1.92, "asymmetry": 0.36}, "Y2": {"Vzz_1e21_V_per_m2": 1.58, "asymmetry": 0.11}, "Ru1": {"Vzz_1e21_V_per_m2": 6.21, "asymmetry": 0.01, "isotope": "101Ru", "quadrupole_coupling_size_MHz": 69.1, "highest_NQR_line_MHz": 20.7}, "Ru2": {"Vzz_1e21_V_per_m2": 0.52, "asymmetry": 0.34, "isotope": "101Ru", "quadrupole_coupling_size_MHz": 5.8, "highest_NQR_line_MHz": 1.7}, "Ru3": {"Vzz_1e21_V_per_m2": -2.56, "asymmetry": 0.52, "isotope": "101Ru", "quadrupole_coupling_size_MHz": 28.5, "highest_NQR_line_MHz": 8.16}, "Cu": {"Vzz_1e21_V_per_m2": 1.04, "asymmetry": 0.14, "Vzz_axis": "along b", "isotope": "63Cu", "quadrupole_coupling_size_MHz": 5.55, "highest_NQR_line_MHz": 2.78}}}, "structure": {"cell": {"a": 4.821, "b": 6.818, "c": 14.387}, "sites": [["Y", "4g", 0, 0.2446, 0], ["Y", "8l", 0, 0.2532, 0.3312], ["Ru", "2b", 0, 0.5, 0.5], ["Ru", "4i", 0, 0, 0.1656], ["Ru", "4j", 0.5, 0, 0.3344], ["Cu", "2c", 0.5, 0.5, 0]], "relaxed_in": "r²SCAN", "starting_structure": "a guess, made by putting other elements into a known structure and scaling its cell"}, "ground_state": {"method": "r²SCAN", "program": "dft", "energy_above_hull_meV_per_atom": 14, "magnetic_order": "none"}, "notes_on_the_results": {"notes": ["By Löwdin's projections, Cu's d orbitals hold 9.71 electrons, and dxy + dx²−y² − (dxz + dyz)/2 − dz² is −0.01, with z along the axis of Vzz. These counts move charge from anions to cations, so they compare only between sites with like neighbours, and to about 0.03 electron. A positive imbalance makes Vzz more positive, but uneven p orbitals, which aren't counted, often outweigh it.", "At Y1, Y2, Ru1, Ru2 and Ru3, a coarser mesh of k-points may change the gradient by up to a quarter, or by 0.04 × 10²¹ V/m² where it is small."]}, "run_times": {"this_property": ["r²SCAN single point with electric field gradients, 2 runs (12 atoms): 22 s (432 k-points) and 33 s (960 k-points) on 16 vCPUs (Intel Xeon).", "r²SCAN single point (12 atoms, 432 k-points): 29 s on 16 vCPUs (Intel Xeon).", "Together these used 22 vCPU-minutes."]}}